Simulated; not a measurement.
{"formula": "Cr4Al11", "space_group": "P-1", "property": "surface energy and work function", "of": {"face": "(1 0 0)", "termination": "half a plane of Al, with Al at 0.39 Å and 2 Al at 0.72 Å beneath it as cut"}, "method": {"name": "r²SCAN on a slab", "program": "dft", "known_error": "In our r²SCAN tests on four faces of Fe and Ni, work functions were 0.25 to 1.0 eV too low, and Fe's mean surface energy matched measurement; other magnets' are untested."}, "notes": ["The slab was started in the crystal's magnetic order, and no other was tried at the face.", "The surface stress is rough: in our test on one face of a metal, it went from 0.8 to 1.9 N/m with the mesh and the thickness.", "The moments are sizes, for each element's outermost atoms, however deep those lie. Each is within a sphere whose radius is about 0.4 of its atom's shortest bond, so a change in that bond at the face changes the value by that alone.", "The cut leaves half of one plane on each side, and a face that ends in a whole plane can have very different values.", "The cut breaks 36.1 Al–Al (2.61 to 3.14 Å) and 15.8 Cr–Al (2.48 to 2.80 Å) bonds per nm², for the two new faces together.", "The slab is bare and stoichiometric. A learned potential (PET-OMat) chose its cut and starting positions, from which r²SCAN relaxed it. A reconstruction may have been missed, and no other thickness was tried.", "The remaining notes are on the crystal's structure and ground state.", "r²SCAN puts the magnetic metals Cr, Fe and Co too low in energy beside many of their compounds, so one that has been made can seem unstable, most of all where that element is among its competing phases.", "r²SCAN can give a metal moments that are too large, or that the real one lacks, and can choose the wrong order."], "caution": "Some of these results are doubtful; see the notes after them.", "values": {"surface_energy_J_per_m2": 1.43, "work_function_eV": 4.28, "tensile_surface_stress_averaged_over_directions_N_per_m": 0.6, "outer_atoms_move_out_from_slab_middle_A": {"Al": -0.34}, "moment_within_spheres_of_topmost_atoms_μB": {"Cr": 2.94}, "their_moment_within_spheres_in_the_crystal_μB": {"Cr": {"least": 1.74, "greatest": 2.54}}}, "structure": {"cell": {"a": 5.105, "b": 5.2, "c": 8.914, "alpha": 72.89, "beta": 87.64, "gamma": 79.23}, "sites": [["Cr", "2i", 0.3485, 0.8653, 0.6035], ["Cr", "2i", 0.344, 0.6028, 0.134], ["Al", "1a", 0, 0, 0], ["Al", "2i", 0.0785, 0.8466, 0.3246], ["Al", "2i", 0.1505, 0.553, 0.8758], ["Al", "2i", 0.1386, 0.3054, 0.3802], ["Al", "2i", 0.3965, 0.3511, 0.6301], ["Al", "2i", 0.4643, 0.1044, 0.1239]], "relaxed_in": "r²SCAN", "starting_structure": "a calculated one from the Materials Cloud three-dimensional crystals database, as copied in the data set Massive Atomic Diversity", "slab": {"atoms": 90, "thickness_A": 15.0, "surface_cell": {"a": 5.2, "b": 17.04, "gamma": 89.8}}}, "ground_state": {"method": "r²SCAN", "program": "dft", "energy_above_hull_meV_per_atom": 78, "magnetic_order": "antiferromagnetic"}, "notes_on_the_results": {"notes": ["Relaxing moves Al atoms by up to 1.1 Å, so the values are of a face that has rearranged, and may no longer end as it was cut.", "Another cut of this face gives 1.44 J/m², as the mean of its two sides."]}, "run_times": {"this_property": ["The learned potential PET-OMat, first guess at the structure, which DFT may not use (30 atoms): 10 s on 4 vCPUs (Intel Xeon).", "The learned potential PET-OMat, screening and relaxations of candidate slabs, 4 runs: from 44 s (at most 96 atoms, 1 face) to 3.5 min (at most 96 atoms, 13 faces) on 16 vCPUs, summing to 8.3 min.", "r²SCAN relaxation in a fixed cell, 4 runs (spin-polarised, cell with vacuum): from 16 min (60 atoms, 28 k-points, 6 steps) to 3.2 h (90 atoms, 21 k-points, 13 steps) on 16 vCPUs, summing to 5.9 h.", "r²SCAN single point, 5 runs (spin-polarised): from 6.1 min (30 atoms, 572 k-points) to 30 min (60 atoms, 66 k-points, cell with vacuum) on 16 vCPUs, summing to 66 min.", "r²SCAN single point, 2 runs (90 atoms, 44 k-points, spin-polarised, cell with vacuum): 14 min each on 32 vCPUs.", "Together these used 129 vCPU-hours.", "These runs were for 4 cuts of its faces together."]}}